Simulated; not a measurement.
{"formula": "Tb2CuGe6", "space_group": "Amm2", "property": "optical response and colour of a metal", "method": {"name": "r²SCAN", "program": "our DFT code", "known_error": "In our tests on 21 metals, its reflectance near 633 nm missed the measured one by 4 percentage points in the median, but by 19 to 28 in copper, TiN and AuAl₂, and in an earlier test by 38 in VN."}, "notes": ["The spectrum is that of independent particles, without local fields or spin–orbit coupling. The free electrons' damping isn't calculated, but taken as 0.1 eV. The transitions between bands are smeared by 0.1 eV, and their lifetimes, which would smooth peaks and dips, are left out.", "A reflectance is a flat surface's at normal incidence, and the colour is that of its mirror reflection in daylight. They and ε are means over polarisations. The film is free-standing and has that mean ε, and the sunlight is AM1.5G. The sphere is far smaller than the wavelength, and a value for a range is a mean over photon energy.", "The 4f electrons of Tb are held in the core, so every transition from or to them is missing.", "The lowest plasmon is taken as the first energy at which ε₁ rises through zero with an ε₂ under 2, or under 5 if that zero is sharp. The strongest peak of energy loss can lie far higher. Over 8 eV ε₁ often grazes zero, so the plasmon can be many eV wide, and another zero could have counted. Its energy hasn't been tested against measurement.", "The remaining notes are on the crystal's structure and ground state.", "Tb is calculated as trivalent, with its 4f electrons held in the core, so their moment and levels are left out. Its PAW file is pslibrary's, regenerated with an added f projector that was set by agreement with VASP."], "structure": {"cell": {"a": 4.086, "b": 4.013, "c": 21.344}, "sites": [["Tb", "2a", 0, 0, 0], ["Tb", "2a", 0, 0, 0.3339], ["Cu", "2b", 0.5, 0, 0.5556], ["Ge", "2a", 0, 0, 0.6148], ["Ge", "2a", 0, 0, 0.73], ["Ge", "2b", 0.5, 0, 0.1154], ["Ge", "2b", 0.5, 0, 0.2309], ["Ge", "2b", 0.5, 0, 0.4473], ["Ge", "2b", 0.5, 0, 0.8764]], "relaxed_in": "r²SCAN", "starting_structure": "a calculated one from the Materials Project"}, "values": {"unscreened_plasma_energy_of_free_electrons_eV": 3.93, "least_unscreened_plasma_energy_over_polarisations_eV": 2.87, "polarisation_of_plasmon_and_onset": "along b", "lowest_plasmon_eV": 16.0, "interband_onset_eV": null, "reflectance_percent": {"450 nm": 60, "550 nm": 62, "633 nm": 63, "650 nm": 63}, "permittivity_at_633_nm": {"ε1": -5.4, "ε2": 24}, "interband_ε2": {"0.5 eV": 75, "0.75 eV": 71, "1 eV": 52, "1.25 eV": 35, "1.5 eV": 30, "2 eV": 23, "3 eV": 16, "5 eV": 8.6}, "plasmonic_quality_−ε1/ε2_at_633_nm": 0.23, "colour_CIELAB": {"L*": 83, "a*": 0, "b*": 2, "C*": 2}, "sunlight_absorbed_by_an_opaque_piece_percent": 36, "daylight_through_a_10_nm_film_percent": 21, "width_of_hyperbolic_range_eV": 0.0, "absorption_of_a_small_sphere_in_water_um2_per_um3": {"400 to 700 nm": 13, "700 to 1350 nm": 3.5}, "mean_interband_ε2_from_800_to_2500_nm": 51}, "ground_state": {"method": "r²SCAN", "program": "our DFT code", "energy_above_hull_meV_per_atom": 56, "magnetic_order_without_4f_moments": "none"}, "notes_on_the_results": {"notes": ["The free electrons' plasma energy is 3.93 eV (4.2 along a, 4.5 along b and 2.9 along c). The plasmon is given for light polarised along b, where the crystal conducts best. With the transitions between bands, the lowest plasmon lies at 16.00 eV, where that polarisation's ε₁ rises through zero and ε₂, with the free electrons' part, is 0.28.", "For light polarised along b, the ε₂ of the transitions between bands is already over 1 at 0.3 eV, the lowest energy that is looked at, so no onset is given. A clear window, in which it stays under 1 just above the plasmon, is looked for only where the plasmon lies under 5 eV.", "At 633 nm, by axis, ε is −16 + 24i along a, −14 + 28i along b and 13 + 20i along c. Depending on the polarisation, it reflects 71% along a, 69% along b and 49% along c, a contrast of 22 points.", "The absorption of a small sphere of it in water has no strong, clear peak between 0.5 and 5 eV, but rises to 61 μm² per μm³ by 5 eV. The sphere's plasmon needs ε₁ near −3.5 and a small ε₂.", "From 0.46 eV to 3.46 eV, ε₁ is negative for one polarisation and positive for another. But to count as hyperbolic it has to be larger in size than ε₂ in both, and no such range is 0.05 eV wide. Within that stretch it comes nearest at 1.96 eV, where ε is −16 + 24i along a, −14 + 28i along b and 13 + 20i along c."]}, "run_times": {"this_property": ["Our DFT code, r²SCAN single point with independent-particle optics (9 atoms, 432 k-points, 61 empty bands): 25 min on 4 vCPUs (AMD EPYC)."]}}